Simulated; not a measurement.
{"formula": "BaSr7Fe8O24", "space_group": "Pm-3m", "property": "magnetocrystalline anisotropy and orbital moments", "method": {"name": "r²SCAN with spin–orbit coupling, by second variation with a local stand-in for r²SCAN's exchange–correlation kernel in the spins' response", "program": "dft", "known_error": "On 20 ferromagnetic metals in our tests, given their measured structures and orders, it had the measured easy direction for 15 and the anisotropy constant within a factor of two for 10, but another order can reverse its sign."}, "notes": ["The finest k-mesh has 125 points, with 247 empty bands and a smearing of 0.1 eV.", "By its cubic symmetry the crystal has no anisotropy of second order.", "An element's sites are numbered as they come in the structure.", "The remaining notes are on the crystal's structure and ground state.", "r²SCAN+U can choose the wrong magnetic order, or give one to a crystal that really has none."], "caution": "The crystal's structure or ground state is in some doubt; see the notes after the results.", "values": {"anisotropy_constant_MJ_per_m3": null}, "structure": {"cell": {"a": 7.729}, "sites": [["Ba", "1a", 0, 0, 0], ["Sr", "1b", 0.5, 0.5, 0.5], ["Sr", "3c", 0, 0.5, 0.5], ["Sr", "3d", 0.5, 0, 0], ["Fe", "8g", 0.2512, 0.2512, 0.2512], ["O", "12i", 0, 0.254, 0.254], ["O", "12j", 0.5, 0.251, 0.251]], "relaxed_in": "r²SCAN+U (U = 2.5 eV on Fe)", "starting_structure": "a calculated one from the Materials Project"}, "ground_state": {"method": "r²SCAN+U", "program": "dft", "energy_above_hull_meV_per_atom": 8, "magnetic_order": "ferromagnetic"}, "notes_on_the_results": {"notes": ["None of the figures below is given as a value, since it is an oxide or a halide that comes out as a metal, which is often false and then spoils the anisotropy.", "Spin–orbit coupling is added to the collinear state by second variation. In r²SCAN the spin moments within atomic spheres are Fe 3.23, O1 0.14, O2 0.14 μB. This calculation leaves out the U, so its moments and gap differ from the ground state's. The net spin moment gives μ₀M = 0.80 T.", "Orbital moments within atomic spheres, in second variation, with the spins along a, and positive where parallel to the atom's spin: Fe 0.010; O2 0.002 μB.", "The remaining notes are on the crystal's structure and ground state.", "The Fe ions lie on a symmetry axis and, by a rough count from the net moment, may have their d level partly filled, and no run started from a Jahn–Teller distortion that alternates from ion to ion. So r²SCAN+U could have missed a gap that needs such a distortion, or an order of the orbitals or charges.", "The crystal comes out as a metal with its U, which suits insulators: a U favours moments, and an order of charges or orbitals that would open a gap can be missed."]}, "run_times": {"this_property": ["r²SCAN single point with force-theorem magnetic anisotropy (40 atoms, 5×5×5 k-mesh, spin-polarised): 2.5 min on 16 vCPUs (Intel Xeon)."]}}